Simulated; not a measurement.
{"series": "The Σ3 (77-8)/(-1-14)[1-10] asymmetric tilt boundary in bcc crystals", "what_changes": "the crystal", "about": "These values are gathered from the members' own records, and the series may have further members that aren't given here. A pair of members is compared in the methods that have both. The methods disagree on it if two put it in opposite orders, each by more than any stated margin, and it's otherwise too close to tell if one is within that margin. Signs are counted likewise. A percentage is null where the mean size is within the margin. Agreement between methods doesn't show that they're right.", "quantities": [{"quantity": "the boundary's energy, in J/m²", "methods_and_checks": ["DFT at 0 K in the DFT code, on the lowest form that a search with potentials found, but for any that was set aside. r²SCAN relaxed it, and PBEsol and RPBE are single points, scaled to their own bulk volumes. The parted faces keep the boundary's repeat, with no larger reconstruction, and may keep part of the boundary. This sort missed its lab check, of clean boundaries in metals. The median of three of our higher-energy boundaries stood for a polycrystal. The energies were measured hot, and ours are at 0 K. Works of separation are unchecked."], "members": [{"member": "Mo", "r²SCAN": 0.998, "PBEsol": 0.945, "RPBE": 0.875}, {"member": "Ta", "note": "With all its atoms free, the cleaved cell's thin grains or its second boundary changed, and r²SCAN's work of separation was 5.34 J/m². So the half of it around that boundary was held, which can leave the work a few per cent high.", "r²SCAN": 0.532, "PBEsol": 0.56, "RPBE": 0.505}, {"member": "W", "r²SCAN": 1.294, "PBEsol": 1.199, "RPBE": 1.126}], "agreement": {"margin": 0.02, "all methods": {"on_each_member's_sign": {"agree": 3, "disagree": 0}, "on_each_pair's_order": {"agree": 3, "disagree": 0}}, "PBEsol against r²SCAN": {"on_each_member's_sign": {"agree": 3, "disagree": 0}, "on_each_pair's_order": {"agree": 3, "disagree": 0}, "mean_difference": -0.04, "mean_absolute_difference_as_percent_of_the_mean_size": 6.2, "mean_absolute_difference_in_changes_between_members_as_percent_of_their_mean_size": 16.1}, "RPBE against r²SCAN": {"on_each_member's_sign": {"agree": 3, "disagree": 0}, "on_each_pair's_order": {"agree": 3, "disagree": 0}, "mean_difference": -0.106, "mean_absolute_difference_as_percent_of_the_mean_size": 11.3, "mean_absolute_difference_in_changes_between_members_as_percent_of_their_mean_size": 18.5}}}, {"quantity": "the work of separation, in J/m²", "methods_and_checks": ["DFT at 0 K in the DFT code, on the lowest form that a search with potentials found, but for any that was set aside. r²SCAN relaxed it, and PBEsol and RPBE are single points, scaled to their own bulk volumes. The parted faces keep the boundary's repeat, with no larger reconstruction, and may keep part of the boundary. This sort missed its lab check, of clean boundaries in metals. The median of three of our higher-energy boundaries stood for a polycrystal. The energies were measured hot, and ours are at 0 K. Works of separation are unchecked."], "members": [{"member": "Mo", "r²SCAN": 5.59, "PBEsol": 5.9, "RPBE": 4.87}, {"member": "Ta", "note": "With all its atoms free, the cleaved cell's thin grains or its second boundary changed, and r²SCAN's work of separation was 5.34 J/m². So the half of it around that boundary was held, which can leave the work a few per cent high.", "r²SCAN": 5.36, "PBEsol": 5.47, "RPBE": 4.64}, {"member": "W", "r²SCAN": 6.61, "PBEsol": 6.79, "RPBE": 5.79}], "agreement": {"margin": 0.04, "all methods": {"on_each_member's_sign": {"agree": 3, "disagree": 0}, "on_each_pair's_order": {"agree": 3, "disagree": 0}}, "PBEsol against r²SCAN": {"on_each_member's_sign": {"agree": 3, "disagree": 0}, "on_each_pair's_order": {"agree": 3, "disagree": 0}, "mean_difference": 0.2, "mean_absolute_difference_as_percent_of_the_mean_size": 3.4, "mean_absolute_difference_in_changes_between_members_as_percent_of_their_mean_size": 16.0}, "RPBE against r²SCAN": {"on_each_member's_sign": {"agree": 3, "disagree": 0}, "on_each_pair's_order": {"agree": 3, "disagree": 0}, "mean_difference": -0.753, "mean_absolute_difference_as_percent_of_the_mean_size": 12.9, "mean_absolute_difference_in_changes_between_members_as_percent_of_their_mean_size": 8.0}}}, {"quantity": "the excess volume, in Å³/Å²", "methods_and_checks": ["DFT at 0 K in the DFT code, on the lowest form that a search with potentials found, but for any that was set aside. r²SCAN relaxed it, and PBEsol and RPBE are single points, scaled to their own bulk volumes. The parted faces keep the boundary's repeat, with no larger reconstruction, and may keep part of the boundary. This sort missed its lab check, of clean boundaries in metals. The median of three of our higher-energy boundaries stood for a polycrystal. The energies were measured hot, and ours are at 0 K. Works of separation are unchecked."], "members": [{"member": "Mo", "r²SCAN": 0.1}, {"member": "Ta", "note": "With all its atoms free, the cleaved cell's thin grains or its second boundary changed, and r²SCAN's work of separation was 5.34 J/m². So the half of it around that boundary was held, which can leave the work a few per cent high.", "r²SCAN": 0.05}, {"member": "W", "r²SCAN": 0.13}]}]}